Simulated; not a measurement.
{"formula": "Cu2Al2Te3Se", "space_group": "C2", "property": "point defect", "of": {"defect": "N on Te's site", "site": ["Te", "4c", 0.2498, 0.7359, 0.7594]}, "method": {"name": "HSE06 supercell at one k-point, with the atoms held where r²SCAN+rVV10 left them after a search in PBEsol, and corrected for its size", "program": "VASP 6.6.1, with our DFT code for the band gap and the permittivities, and pydefect 0.10.1 for the correction", "known_error": "Only two deep acceptors' levels were checked, which were 0.06 and 0.13 eV deeper than measured."}, "notes": ["Only the nearest neighbours are listed, so longer bonds may be left out.", "A shallow level's depth isn't the hybrid's own, since the model takes its mass and permittivity from the study in r²SCAN.", "The remaining notes are on the crystal's structure and ground state.", "r²SCAN+rVV10 puts Cu's and Ag's filled d levels too high, so such a compound's gap is typically 0.6 to 1.1 eV too narrow, and can close."], "caution": "Some of these results are doubtful; see the notes after them.", "values": {"host_band_gap_eV": 2.05, "stable_charges": [0, -1], "transition_levels": [{"charges": "0/-1", "above_valence_band_eV": 0.06, "below_conduction_band_eV": 1.99, "kind": "shallow acceptor"}]}, "structure": {"cell": {"a": 13.076, "b": 5.901, "c": 5.909, "beta": 116.39}, "sites": [["Cu", "4c", 0.1195, 0, 0.8569], ["Al", "4c", 0.1204, 0.474, 0.3827], ["Te", "2a", 0, 0.7421, 0], ["Te", "4c", 0.2498, 0.7359, 0.7594], ["Se", "2b", 0, 0.236, 0.5]], "relaxed_in": "r²SCAN+rVV10", "starting_structure": "a calculated one from the Open Quantum Materials Database"}, "ground_state": {"method": "r²SCAN+rVV10", "program": "our DFT code", "energy_above_hull_meV_per_atom": 13, "magnetic_order": "none"}, "notes_on_the_results": {"notes": ["Charges from +1 to −1 were calculated, in a supercell of 48 atoms whose images lie 11.0 Å apart. There, at one mean-value k-point, away from Γ, VASP relaxed eight defect structures with PBEsol, and then, with r²SCAN+rVV10, the best at each charge that the defect held. A relaxation stops, often at its first step in the second functional, once it is predicted to gain under 4 meV more in the first or 8 meV in the second, and that gain is counted. One that runs out of steps may have up to 50 meV left. The size correction (after Kumagai and Oba) uses a static permittivity of 9.7 to 10.1 by axis. Of two sites it is on the one that is lowest at a charge of −1, by 0.15 eV in PBEsol. Its other charges were started only there, and on another site its levels may differ.", "VASP then ran HSE06 on two of the defect's structures and on the perfect cell, with the atoms held. Those are the states that were stable in r²SCAN or might become so, and the hybrid hasn't tested any other charge. The valence-band top is the perfect cell's highest level, moved by r²SCAN's step from its k-point to the true top, and the gap of 2.0 eV is HSE06's by our DFT code. These values leave out spin–orbit coupling, which narrows the ground state's gap by 0.10 eV.", "As the Fermi level rises through the gap, the defect's charge goes from 0 to −1. (0/−1) is shallow: no deeper state of its hole was found, and a hydrogen-like model with a calculated band mass of 0.43 free-electron masses binds it by roughly 0.06 eV. No positive state was found to be stable in the gap.", "Counting from the valence-band top, the study from r²SCAN+rVV10's energies, in the same gap, has (0/−1) shallow, about 0.06 eV from the valence-band top by a hydrogen-like model.", "At a charge of −1, it has 2 Al at 1.84 Å and 2 Cu at 1.96 to 2.01 Å, where Te had 2 Cu at 2.56 Å and 2 Al at 2.62 Å, and lies 0.4 Å off the site, and one Cu atom has moved 1.1 Å towards the defect's site.", "In HSE06 some of the charge is in a band at a charge of 0, so that state is left out.", "These further numbers aren't settled. A state at a charge of 0 isn't counted, since some of the charge is in a band. If it is counted, then by HSE06's own states, at 0 and −1, (0/−1) lies 0.03 eV above the valence-band top. The energy of so spread a hole depends on the cell. At its one k-point, the perfect crystal's highest filled level lies 0.20 eV below the valence-band top, and the hole gains up to 0.11 eV by exchange with itself."]}, "run_times": {"this_property": ["Our DFT code, r²SCAN single point, 2 runs (8 atoms): 12 s (48 k-points) and 21 s (200 k-points) on 4 vCPUs (AMD EPYC).", "Our DFT code, r²SCAN single point with band energies, 3 runs (8 atoms): from 11 s (48 k-points, bands at 20 k-points) to 24 s (48 k-points, bands at 106 k-points) on 4 vCPUs (AMD EPYC), summing to 57 s.", "Our DFT code, HSE06 single point with band energies (8 atoms, 75 k-points, bands at 3 k-points): 2.0 min on 16 vCPUs (AMD EPYC).", "Our DFT code, r²SCAN DFPT Γ-point phonons, permittivity and Born charges with their ground state (8 atoms, 128 k-points, further k-points of its own for the field's response): 1.7 min on 16 vCPUs (AMD EPYC).", "pydefect, finite-size charge corrections, 8 runs: 2 to 5 s each on 4 vCPUs, summing to 21 s.", "Its runs, timed or not, include those on the perfect crystal, and the semilocal search for the defect's structures."]}}